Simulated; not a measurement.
{"formula": "Zn2Sn2As3N", "space_group": "C2", "property": "point defect", "of": {"defect": "C on N's site"}, "method": {"name": "r²SCAN supercell at one k-point, searched from several starting structures in PBEsol, corrected for its size, and set against HSE06's band edges", "program": "VASP 6.6.1, with our DFT code for the band edges and the permittivity, and pydefect 0.10.1 for the correction", "known_error": "Twenty-four acceptors' levels were 0.26 eV from measured ones on average, and mostly too deep; formation energies were 0.5 eV off for Schottky and Frenkel pairs, nearly all in halides, and a like calculation of neutral oxygen vacancies was 0.8 eV off; those tests had no host whose gap r²SCAN closes."}, "notes": ["Charges from +1 to −1 were calculated, in a supercell of 48 atoms whose images lie 10.5 Å apart. There, at one mean-value k-point, away from Γ, VASP relaxed ten defect structures with PBEsol, and then, with r²SCAN, the best at each charge that the defect held. A relaxation stops, often at its first step in the second functional, once it is predicted to gain under 4 meV more in the first or 8 meV in the second, and that gain is counted. One that runs out of steps may have up to 50 meV left. The size correction (after Kumagai and Oba) uses a static permittivity of 16 to 21 by axis, from our DFT code's perturbation theory with r²SCAN. That functional gives this crystal next to no gap, so the permittivity is a rough one, from a coarse k-mesh that avoids the points of high symmetry.", "The values leave out spin–orbit coupling."], "caution": "Some of these results are doubtful; see the notes after them.", "values": {"host_band_gap_eV": 0.28, "stable_charges": [0, -1], "transition_levels": [{"charges": "0/-1", "above_valence_band_eV": 0.01, "below_conduction_band_eV": 0.27, "kind": "shallow acceptor"}], "formation_energy_with_fermi_level_at_valence_band_top_eV": {"0": 2.35, "-1": 2.36}, "formation_energy_with_fermi_level_in_mid_gap_eV": 2.22, "growth_for_these_energies": {"chemical_potentials_from_elements_at_0_K_eV": {"C": -0.24, "N": -0.16}, "in_equilibrium_with": ["the phases into which the crystal would decompose, in its place", "elemental Sn", "solid ZnSnAs₂ from the Materials Project", "solid ZnSnN₂ from the Materials Project", "solid Zn₃As₂ from the Materials Project", "solid ZnCN₂ from the Materials Project"]}}, "structure": {"cell": {"a": 12.356, "b": 5.621, "c": 5.576, "beta": 116.45}, "sites": [["Zn", "4c", 0.1066, 0, 0.8103], ["Sn", "4c", 0.1169, 0.4271, 0.3949], ["As", "2a", 0, 0.7284, 0], ["As", "4c", 0.2488, 0.7098, 0.7829], ["N", "2b", 0, 0.2142, 0.5]], "relaxed_in": "r²SCAN", "starting_structure": "a calculated one from the Open Quantum Materials Database"}, "ground_state": {"method": "r²SCAN", "program": "our DFT code", "energy_above_hull_meV_per_atom": 92, "magnetic_order": "none"}, "notes_on_the_results": {"notes": ["Aligned by the mean electrostatic potential, HSE06's valence-band top lies 0.20 eV below r²SCAN's, and its conduction-band bottom 0.08 eV above r²SCAN's, whose gap is 0.00 eV with the supercell's settings. Since its bands meet or nearly do, r²SCAN's edges needn't be the same states as HSE06's, so whatever rests on them is rough. Unless it is said below, a deep level stays put while those edges move, so its depth changes by that edge's shift.", "The level (0/−1) is shallow: no deeper state of its hole was found by a search that began in PBEsol, and a hydrogen-like model with a calculated band mass of 0.35 free-electron masses binds it by roughly 0.015 eV.", "At a charge of −1, it has 2 Zn at 2.02 Å and 2 Sn at 2.15 Å, where N had 2 Zn at 2.04 Å and 2 Sn at 2.15 Å.", "By these energies the crystal can't form from N₂ at 1000 K and 1 bar (−1.03 eV for N), so, of the growths that its competing phases allow, the one that needs the least of that gas is taken, whether or not it is the best. These energies put the crystal 92 meV per atom above its competing phases of other formulas, so it is taken as level with them, which narrows the chemical potentials' range or fixes them.", "With the Fermi level at the valence-band top, the formation energy is 4.57 eV at a charge of +1. By these runs that charge is never stable, and in a larger cell the defect may not keep it.", "No growth is in equilibrium with so unstable a crystal. Its own atoms' chemical potentials are on average 0.09 eV higher than those that are used, and one element's may be many times that, which would shift the formation energies, but not the levels.", "With so narrow a gap in r²SCAN the bands are far from parabolic, so the band mass is rough, and so is a shallow level's depth. Only the nearest neighbours are listed, so longer bonds may be left out.", "The remaining notes are on the crystal's structure and ground state.", "The ground state's bands, in r²SCAN, touch or overlap only slightly, and that functional can close a real gap."]}, "run_times": {"this_property": ["Our DFT code, r²SCAN single point (8 atoms, 48 k-points): 9 s on 4 vCPUs (Intel Xeon Platinum 8488C).", "Our DFT code, HSE06 single point with band energies, 3 runs (8 atoms, 5×5×5 k-mesh): from 2.7 min (bands at 2 k-points) to 3.3 min (bands at 5 k-points) on 16 vCPUs (AMD EPYC), summing to 9.0 min.", "Our DFT code, r²SCAN single point with band energies (8 atoms, 135 k-points, bands at 4 k-points): 19 s on 4 vCPUs (Intel Xeon Platinum 8488C).", "Our DFT code, r²SCAN DFPT permittivity and Born charges with their ground state (8 atoms, 48 k-points): 7.2 min on 4 vCPUs (AMD EPYC).", "Our DFT code, r²SCAN DFPT Γ-point phonons with their ground state (8 atoms, 48 k-points): 38 min on 4 vCPUs (Intel Xeon 6975P-C).", "pydefect, finite-size charge corrections, 9 runs: 2 to 3 s each on 4 vCPUs (AMD EPYC), summing to 20 s.", "Its runs, timed or not, include those on the perfect crystal, and any on an element, but not those behind its hull of competing phases."]}}